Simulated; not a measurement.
{"material": "amorphous Sn₇₁Ge₁₅Ga₁₄ oxide", "nominal_atomic_percent": {"Ga": 4.78, "Ge": 5.12, "O": 65.87, "Sn": 24.23}, "how_its_cells_were_made": "The learned potential PET-MAD-S 1.6 cooled 6 melts of about 99 atoms (starting temperature 3300 to 3700 K) at 72 to 82 K/ps, with its pressure corrected to DFT's, to 45% of their starting temperature, and then to 300 K in a few ps. VASP, in r²SCAN+rVV10 without spin, then relaxed each glass's atoms and volume at 0 K. Springs kept the hot anions from pairing. So fast a quench leaves more disorder than a real glass has, and the composition may really crystallise or unmix.", "cells": 6, "density": {"method": "The volume that VASP's r²SCAN+rVV10 gave after the learned potential's quench.", "known_error": "It was 4% from the measured density (root mean square) in 45 oxide glasses and dense films.", "g_per_cm3": 6.05}, "thermal_conductivity": {"method": "Calculated by the harmonic theory of Allen and Feldman, in r²SCAN+rVV10 without spin, by our plane-wave PAW DFT code. That relaxed each cell's atoms again at its volume, to 0.003 eV/Å, and found its force constants by perturbation theory, at 500 eV and Γ. They were interpolated to 4×4×4 wavevectors, with the long-ranged forces of the Born charges. A mode's diffusivity sums its couplings to the others by the heat flux, and we gave that sum's delta function a Gaussian's standard deviation of 1.1 to 1.2 meV, which is four spacings of the lower half of the modes. The modes have Bose–Einstein statistics, and the structure is frozen at every temperature. Anharmonicity, the long free paths of sound waves, any electrons' heat and a film's interfaces are left out.", "known_error": "It usually reads low, and it failed its check on films. For about 55 bulk oxide glasses at room temperature, it gave a median 0.8 of the measured value, and 0.65 to 1.1 for eight in ten. About a quarter of those were measured as diffusivities, which we multiplied by our own heat capacities. For 19 oxide and nitride films the median was 0.8 too, but that range was 0.5 to 1.6, and it predicted the changes between one laboratory's films no better than assuming none. In–Zn and In–Ga–Zn oxides read 0.45 to 0.75, and no oxide of Hf or Zr could be checked. Other temperatures are nearly unchecked, and the cold values can be much lower still, as Si₃N₄'s was at 100 K.", "numerical_tests": "In tests on three to fourteen oxide cells each, other k-points, a higher cutoff or HSE06 moved the value at 300 K by under 2%. Twice the atoms moved Al₂O₃'s by 2%, and SiO₂'s by −1 ± 8%. VASP's force constants, with our own sum, agreed within 3% in two cells.", "cautions": ["Some of these results are doubtful; see the notes after them."], "at_300_k_w_per_m_k": 0.763, "its_standard_error_over_the_cells": 0.02, "by_cell_at_300_k_w_per_m_k": {"1": 0.778, "2": 0.805, "3": 0.75, "4": 0.779, "5": 0.788, "6": 0.678}, "thermal_diffusivity_at_300_k_mm2_per_s": 0.315, "by_temperature_w_per_m_k": {"100 K": 0.417, "150 K": 0.555, "200 K": 0.65, "250 K": 0.716, "300 K": 0.763, "400 K": 0.821, "500 K": 0.854, "600 K": 0.873}, "notes_on_the_results": {"cautions": ["In cell 4, some interpolated modes away from Γ are imaginary, and are left out."]}}, "minimum_thermal_conductivity": {"method": "Cahill and Pohl's formula, for comparison, with the speeds of sound from Voigt's averages of VASP's r²SCAN+rVV10 elastic constants. For those a learned potential proposed how the ions follow a strain.", "known_error": "For about 75 oxides and nitrides, the value at 300 K was a median 1.0 times the measured one, and 0.7 to 1.6 for eight in ten. Such cells' Young's moduli average about a fifth under the measured ones, so the speeds are probably a tenth low.", "longitudinal_and_transverse_speeds_km_per_s": [5.09, 2.71], "at_300_k_w_per_m_k": 0.95, "at_high_temperature_w_per_m_k": 1.1}, "thermodynamics": {"method": "Our harmonic sums over the same r²SCAN+rVV10 modes of our DFT code, at constant volume.", "known_error": "They weren't checked against measurements. They leave out anharmonicity, expansion, the glass transition and the configurational entropy.", "heat_capacity_j_per_g_k": {"100 K": 0.165, "150 K": 0.248, "200 K": 0.313, "250 K": 0.362, "300 K": 0.399, "400 K": 0.448, "500 K": 0.476, "600 K": 0.493}, "vibrational_entropy_at_300_k_j_per_k_and_mole_of_atoms": 19.4, "zero_point_energy_mev_per_atom": 70.8}, "vibrations": {"method": "Our sums over the same harmonic r²SCAN+rVV10 modes and Allen–Feldman diffusivities of our DFT code, with the cells pooled. A participation ratio is 1 where all atoms share a mode's energy equally.", "known_error": "They weren't checked against measurements. In four cells of various glasses, VASP's wavenumbers agreed within about 5 cm⁻¹ (root mean square). So small a cell describes the lowest band poorly, and overstates a localised mode's participation ratio.", "columns": ["per cent of the modes", "their mean diffusivity in mm²/s", "per cent of the conductivity at 300 K", "their mean participation ratio at Γ", "per cent of the infrared intensity at Γ, by the Born charges of every cell"], "by_wavenumber_per_cm": {"0 to 100": [8.2, 0.615, 21.5, 0.27, 1.2], "100 to 200": [19.0, 0.406, 31.6, 0.35, 4.9], "200 to 300": [17.7, 0.296, 20.0, 0.39, 15.1], "300 to 400": [12.1, 0.201, 8.3, 0.31, 14.1], "400 to 500": [11.5, 0.21, 7.0, 0.25, 20.0], "500 to 600": [11.0, 0.233, 6.4, 0.24, 19.9], "600 to 700": [8.9, 0.193, 3.5, 0.19, 11.7], "700 to 800": [7.4, 0.119, 1.4, 0.11, 7.9], "800 to 900": [3.8, 0.066, 0.3, 0.05, 4.7], "900 to 1000": [0.4, 0.017, 0.0, 0.02, 0.5], "1000 to 1100": [0.1, 0.01, 0.0, 0.01, 0.1]}}, "dielectric_response": {"method": "Perturbation theory in r²SCAN+rVV10 by our DFT code, on a shifted 2×2×2 mesh, with the ions' part from the harmonic modes at Γ. One soft mode can dominate that part in a cell, so these are medians over every cell.", "known_error": "These weren't themselves checked against measurements. In 356 oxide cells both constants were a median 2% above those of a method in VASP, whose static constant erred by about 25% against measured oxides. That one was 1.6 to 1.8 times too high for five of nine films with much La or Zr, and only 0.4 to 0.6 of the four highest measured constants, those of Nb₂O₅, SrTa₂O₆, LaLuO₃ and a bismuth borate.", "electronic_dielectric_constant": 4.1, "static_dielectric_constant": 13.5, "mean_born_charges_e": {"Ga": 3.06, "Ge": 3.62, "O": -2.02, "Sn": 4.11}}, "run_times": ["r²SCAN+rVV10 relaxation, perturbation theory with a field and Allen–Feldman sums in our DFT code, 6 runs (97 to 102 atoms): 561 to 747 s each on 16 vCPUs (AMD EPYC)."]}